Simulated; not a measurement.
{"formula": "CaCo6As4", "space_group": "P-6m2", "property": "orbital make-up of the electronic states", "method": {"name": "r²SCAN, with Löwdin's projections of the states", "program": "our DFT code", "known_error": "In our tests on 61 crystals, our DFT code and VASP agreed within 0.05 eV on a centre and 1 point on a share nine times in ten, but another choice of orbitals often changes a share by 10 to 60% of itself, and typically moves a centre by 0.1 eV, or by 0.3 for an early metal's d and 0.7 for a metal's p."}, "notes": ["Our DFT code projects the states on free atoms' orbitals, made orthogonal by Löwdin's method, and our own script averages over energy, so counts and shares are approximate.", "A shell's centre is the mean energy of the middle 80% of its filled states, over all its element's atoms, and its marks are the means around their 10% and 90% points. Its count includes its share of the bonds, so a formally empty shell has one too.", "Energies are from the Fermi level, and states are counted down to −12 eV, or −17 for As 4s and As 4p. A shell may have gaps between its marks, so its centre is a mean and needn't be a level. Weight in a distant band can pull a mark far out, and the centre too.", "Densities of states are of both spins, and are converged to about 5%, except beside narrow peaks and in dips. Those at the Fermi level are averaged over about 0.1 eV, so beside a steep edge they take in its tail.", "The rest of the states lies in shells that aren't named, such as most elements' outer s, or in no orbital, as between the atoms. Most metals' empty p shells aren't projected on, so their neighbours' counts and shares take in part of that weight.", "The empty d shell of Ca is projected on for the shares, and not for the counts.", "The d shell of Ca is wide enough to take in part of the neighbours' states, so its weight at the Fermi level can be too high.", "The remaining notes are on the crystal's structure and ground state.", "r²SCAN puts the magnetic metals Cr, Fe and Co too low in energy beside many of their compounds, so one that has been made can seem unstable, most of all where that element is among its competing phases.", "A non-collinear magnetic order, of which none was calculated, may be lower.", "r²SCAN can give a metal moments that are too large, or that the real one lacks, and can choose the wrong order."], "caution": "The crystal's structure or ground state is in some doubt; see the notes after the results.", "values": {"filled_shells": {"Co 3d": {"electrons_per_atom": 8.0, "centre_eV": -1.96, "lower_mark_eV": -4.2, "upper_mark_eV": -0.7}, "As 4s": {"electrons_per_atom": 1.6, "centre_eV": -12.34, "lower_mark_eV": -13.7, "upper_mark_eV": -8.1}, "As 4p": {"electrons_per_atom": 3.8, "centre_eV": -4.76, "lower_mark_eV": -7.0, "upper_mark_eV": -1.9}}, "states_at_the_fermi_level_per_eV_per_atom": 0.47, "mean_states_per_eV_per_atom_in_ranges_from_the_fermi_level": {"−1.5 to 0 eV": 1.27, "−0.3 to 0 eV": 0.49, "0 to 0.3 eV": 0.43, "0 to 1.5 eV": 0.56}, "shares_at_the_fermi_level_percent": {"Co 3d": 76, "As 4p": 16, "Ca 3d": 2, "As 4s": 1, "the rest": 4}, "states_at_the_fermi_level_per_eV_per_atom_of_its_element": {"Ca 3d": 0.13, "Co 3d": 0.65, "As 4s": 0.018, "As 4p": 0.21}}, "structure": {"cell": {"a": 6.801, "c": 3.649}, "sites": [["Ca", "1a", 0, 0, 0], ["Co", "3j", 0.537, 0.463, 0], ["Co", "3k", 0.2058, 0.7942, 0.5], ["As", "1c", "1/3", "2/3", 0], ["As", "3k", 0.8143, 0.1857, 0.5]], "relaxed_in": "r²SCAN", "starting_structure": "a calculated one from the Open Quantum Materials Database"}, "ground_state": {"method": "r²SCAN", "program": "our DFT code", "energy_above_hull_meV_per_atom": 57, "magnetic_order": "antiferromagnetic"}, "notes_on_the_results": {"notes": ["Within 1.5 eV of the Fermi level the density of states, per eV and atom and averaged over about 0.1 eV, is highest (2.00) at −1.40 eV. It stays above half of that from −2.28 to −0.63 eV, which reaches beyond those 1.5 eV. Within 1.5 eV of the Fermi level it is lowest (0.38) at +0.35 eV.", "The remaining notes are on the crystal's structure and ground state.", "In its magnetic order, a distortion shifts atoms by up to 0.01 Å, which is averaged out in the structure that is given."]}, "run_times": {"this_property": ["Our DFT code, r²SCAN single point with density of states, 2 runs (22 atoms, 150 k-points, 1,080-point k-mesh for the density of states, spin-polarised): 4.0 to 4.4 min each on 16 vCPUs (AMD EPYC).", "Of these, the runs added for the analysis of the shells (methods run: r²SCAN) used 71 vCPU-minutes.", "Of these, the runs added for the analysis of the Fermi level (methods run: r²SCAN) used 65 vCPU-minutes.", "A calculation may also rest on runs that weren't added for it."]}}